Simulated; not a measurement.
{"formula": "CdRhNpO6", "space_group": "P-31c", "property": "magnetic ground state among collinear orders", "method": {"name": "r²SCAN", "program": "dft", "known_error": "On compounds of Ce, Yb and the actinides in our tests, it told rightly whether a magnet has a net moment or is an antiferromagnet in 29 of 41, and gave moments to 30 of 43 that have no magnetic order."}, "notes": ["The moments are spins alone, and a site's is that within a sphere whose radius is about 0.4 of its atom's shortest bond. That holds only a third to three quarters of a 4d or 5d ion's spin.", "The values with spin–orbit coupling rest on a further run, with no atom moved and the spins started along c. All the others leave it out. A small change in an actinide's spin doesn't show that the coupling matters little.", "A partly filled 5f shell has several states in r²SCAN, and a calculation can end in one that is up to 0.1 eV per atom above the lowest, with another gap and another ranking of the magnetic orders.", "The moments on neptunium are the spins alone, without the orbital moment, which opposes the spin and is usually as large or larger. The real moments on neptunium, and their order, may be quite different, or they may vanish.", "r²SCAN puts the filled 5f levels of neptunium too high and the empty ones too low, so the real gap may be much wider than r²SCAN's, as it was by 1.5 to 2 eV in our tests of three dioxides.", "The magnetic orders were compared without spin–orbit coupling, which is strong on Rh, and can change which is lowest."], "caution": "Some of these results are doubtful; see the notes after them.", "values": {"magnetic_order": "antiferromagnetic", "kind_of_order_is_decided_in_this_method": true, "net_moment_μB_per_formula_unit": 0.0, "site_moments_μB": {"Rh": [0.42, -0.42], "Np": [1.07, -1.07], "O": [0.15, -0.15, 0.06, -0.06, 0.0]}, "with_spin_orbit": {"sizes_of_spin_moments_μB": {"Rh": 0.41, "Np": 0.98, "O": {"from": 0.01, "to": 0.14}}}, "without_it_on_the_same_k_points": {"sizes_of_spin_moments_μB": {"Rh": 0.42, "Np": 1.07, "O": {"from": 0.01, "to": 0.15}}}, "list_of_orders": [{"order": "parallel spins", "energy_meV_per_magnetic_atom": 0}, {"order": "spins opposed in half of the Np–Rh pairs at 3.06 Å and half at 4.83 Å", "energy_meV_per_magnetic_atom": 3.1}, {"order": "spins opposed in none of the Np–Rh pairs at 3.06 Å and half at 4.83 Å", "energy_meV_per_magnetic_atom": 3.1}, {"order": "spins opposed in none of the Np–Rh pairs at 3.06 Å and all at 4.83 Å", "energy_meV_per_magnetic_atom": 5.9}, {"order": "Np opposed to Rh (spins opposed in all of the Np–Rh pairs at 3.06 Å and all at 4.83 Å)", "energy_meV_per_magnetic_atom": 6.0}, {"order": "the ground state's order (spins opposed in 2/3 of the Np–Rh pairs at 3.06 Å and all at 4.83 Å)", "energy_meV_per_magnetic_atom": 20}]}, "structure": {"cell": {"a": 5.285, "c": 9.726}, "sites": [["Cd", "2b", 0, 0, 0], ["Rh", "2c", "1/3", "2/3", 0.25], ["Np", "2d", "2/3", "1/3", 0.25], ["O", "12i", 0.0109, 0.3589, 0.1372]], "relaxed_in": "r²SCAN", "starting_structure": "a calculated one from the Alexandria database"}, "ground_state": {"method": "r²SCAN", "program": "dft", "energy_above_hull_meV_per_atom": 77}, "notes_on_the_results": {"notes": ["By their coarse meshes of k-points, the list's energies can be several meV off.", "Spins are opposed in 2/3 of the Np–Rh pairs at 3.05 Å. The spins form (102) layers 1.1 to 2.2 Å apart, two up and two down.", "This is the lowest state found from 20 collinear starts. The list's distances and energies, per Rh or Np atom, are from rougher runs with fewer k-points, on the structure relaxed from parallel spins. With the two compared states relaxed and with the full k-points, this state lies 3.1 meV per Rh or Np atom below parallel spins. The list leaves out further states, from +7.0 up.", "In its magnetic order, a distortion strains the crystal by up to 1.0% and shifts atoms by up to 0.05 Å, which is averaged out in the structure that is given. Before that averaging, Np has 6 O (2 at 2.04, 2 at 2.05 and 2 at 2.12 Å); Rh has 6 O (2 at 1.95, 2 at 2.01 and 2 at 2.03 Å).", "The ground state's band edges weren't searched for again with spin–orbit coupling, so its gap with that may be too wide."]}}